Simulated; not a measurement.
{"formula": "LaIrSiP", "space_group": "P4/nmm", "property": "relaxed structure and formation energy", "method": {"name": "r²SCAN", "program": "our DFT code", "known_error": "On compounds other than oxides and halides in our tests, it missed measured formation enthalpies by 0.06 eV per atom and volumes by 1.6% on average. Its competing phases and elements may have used any of our builds. Put on one zero, their energies agreed within 0.13 meV per atom in nine of ten, but about one magnetic run in fifty ended in another state."}, "notes": ["A learned potential took the relaxation's first steps, and DFT finished it. No distortion of lower symmetry was looked for, except any that an order of spins or orbitals brings, so the crystal may be unstable against one.", "The values with spin–orbit coupling rest on a further run, with no atom moved. All the others leave it out. In our tests on six compounds, our DFT code and VASP differed by 0.01 eV per atom on average in the coupling's effect on the formation energy.", "The hull is built from a list of measured and predicted phases of these elements, in the same method. Most of those were relaxed by a learned potential and then loosely by DFT, which in a few left the potential's cell as it was.", "In our tests the cohesive energies of 22 transition metals missed by 0.4 eV per atom on average, and a compound carries its elements' errors in proportion.", "The states at the Fermi level are averaged over about 0.1 eV.", "Our list of phases has no other structure of this formula, so none was compared."], "values": {"formation_energy_eV_per_atom": -1.309, "energy_above_hull_meV_per_atom": 0, "cohesive_energy_eV_per_atom": 6.09, "band_gap_eV": 0.0, "states_at_fermi_level_per_eV_per_atom": 0.34, "unenhanced_sommerfeld_coefficient_mJ_per_K2_per_mol_of_atoms": 0.81, "density_g_per_cm3": 8.09, "volume_Å3_per_atom": 20.03, "magnetic_order": "none", "formation_energy_with_spin_orbit_eV_per_atom": -1.297, "band_gap_with_spin_orbit_eV": 0.0, "states_at_fermi_level_with_spin_orbit_per_eV_per_atom": 0.34, "dimensions_of_bonding": 3, "is_polar": false, "nearest_neighbours_Å": {"Si–P": 2.23, "Ir–Si": 2.39, "La–P": 2.99}, "neighbours": {"La": "5 P (4 at 2.99 and 1 at 3.06 Å), 4 Si at 3.36 Å and 4 Ir at 3.51 Å", "Ir": "4 Si at 2.39 Å, 4 Ir at 2.93 Å and 4 La at 3.51 Å", "Si": "1 P at 2.23 Å, 4 Ir at 2.39 Å and 4 La at 3.36 Å", "P": "1 Si at 2.23 Å and 5 La (4 at 2.99 and 1 at 3.06 Å) [PSiLa₅ octahedron, angles 78 to 102°]"}, "shortest_distances_of_other_pairs_Å": {"Si–Si": 3.78}, "lowest_mixture_of_other_formulas": [{"formula": "IrSi", "space_group": "Pnma", "share_of_atoms": 0.5, "formation_energy_eV_per_atom": -0.731, "structure_is_from": "the Materials Project"}, {"formula": "LaP", "space_group": "Fm-3m", "share_of_atoms": 0.5, "formation_energy_eV_per_atom": -1.823, "structure_is_from": "the Materials Project"}], "energy_above_that_mixture_meV_per_atom": -32}, "structure": {"origin_choice": 2, "cell": {"a": 4.148, "c": 9.31}, "sites": [["La", "2c", 0.25, 0.25, 0.3037], ["Ir", "2a", 0.75, 0.25, 0], ["Si", "2c", 0.25, 0.25, 0.872], ["P", "2c", 0.25, 0.25, 0.632]], "relaxed_in": "r²SCAN", "before_relaxation": {"source": "a guess, made by putting other elements into another crystal's structure, and relaxing or resizing it with learned potentials", "space_group": "P4/nmm", "origin_choice": 2, "cell": {"a": 4.141, "c": 9.301}, "sites": [["La", "2c", 0.25, 0.25, 0.3042], ["Ir", "2a", 0.75, 0.25, 0], ["Si", "2c", 0.25, 0.25, 0.8707], ["P", "2c", 0.25, 0.25, 0.63]]}}, "notes_on_the_results": {"notes": ["Through its 5 P, La shares edges with 8 La, and corners with 4 La (La–P–La 157°). That count leaves out Ir and Si.", "The formation energy is relative to double hcp La, fcc Ir, diamond Si and black P (measured enthalpies usually start from red P or else from white P, which lies higher).", "The relaxed crystal is itself among the listed phases, one built by analogy with a form of LaIrSiN.", "No lower state came from starting with parallel spins."]}, "run_times": {"relaxation_and_ground_state": ["The learned potential PET-MAD, first guess at the structure, which DFT may not use (8 atoms): 11 s on 4 vCPUs (Intel Xeon).", "Our DFT code, r²SCAN single point, 5 runs (8 atoms): from 8 s (196 k-points, light settings) to 13 s (576 k-points) on 4 vCPUs (AMD EPYC), summing to 57 s.", "Our DFT code, r²SCAN relaxation (8 atoms, 256 k-points, 6 steps): 24 s on 4 vCPUs (AMD EPYC).", "Our DFT code, r²SCAN single point with band energies (8 atoms, 294 k-points, bands at 144 k-points): 17 s on 4 vCPUs (AMD EPYC).", "Our DFT code, r²SCAN single point with density of states (8 atoms, 128 k-points, 1,024-point k-mesh for the density of states): 15 s on 4 vCPUs (AMD EPYC).", "Our DFT code, r²SCAN+SOC single point with density of states (8 atoms, 128 k-points, 1,024-point k-mesh for the density of states): 17 s on 16 vCPUs (AMD EPYC).", "Together these used 13 vCPU-minutes."]}}